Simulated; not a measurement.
{"formula": "Mg4Pd5Sb4", "space_group": "R3m", "property": "orbital make-up of the electronic states", "method": {"name": "r²SCAN, with Löwdin's projections of the states", "program": "our DFT code", "known_error": "In our tests on 61 crystals, our DFT code and VASP agreed within 0.05 eV on a centre and 1 point on a share nine times in ten, but another choice of orbitals often changes a share by 10 to 60% of itself, and typically moves a centre by 0.1 eV, or by 0.3 for an early metal's d and 0.7 for a metal's p."}, "notes": ["Our DFT code projects the states on free atoms' orbitals, made orthogonal by Löwdin's method, and our own script averages over energy, so counts and shares are approximate.", "A shell's centre is the mean energy of the middle 80% of its filled states, over all its element's atoms, and its marks are the means around their 10% and 90% points. Its count includes its share of the bonds, so a formally empty shell has one too.", "Energies are from the Fermi level, and states are counted down to −12 eV, or −17 for Sb 5s and Sb 5p. A shell may have gaps between its marks, so its centre is a mean and needn't be a level. Weight in a distant band can pull a mark far out, and the centre too.", "Densities of states are of both spins, and are converged to about 5%, except beside narrow peaks and in dips. Those at the Fermi level are averaged over about 0.1 eV, so beside a steep edge they take in its tail.", "The rest of the states lies in shells that aren't named, such as most elements' outer s, or in no orbital, as between the atoms. Most metals' empty p shells aren't projected on, so their neighbours' counts and shares take in part of that weight.", "These states are calculated without spin–orbit coupling, which would split Sb 5p."], "values": {"filled_shells": {"Pd 4d": {"electrons_per_atom": 9.5, "centre_eV": -3.47, "lower_mark_eV": -4.9, "upper_mark_eV": -1.9}, "Sb 5s": {"electrons_per_atom": 1.7, "centre_eV": -9.77, "lower_mark_eV": -11.0, "upper_mark_eV": -3.7}, "Sb 5p": {"electrons_per_atom": 3.9, "centre_eV": -3.38, "lower_mark_eV": -5.8, "upper_mark_eV": -0.6}}, "states_at_the_fermi_level_per_eV_per_atom": 0.37, "mean_states_per_eV_per_atom_in_ranges_from_the_fermi_level": {"−1.5 to 0 eV": 0.45, "−0.3 to 0 eV": 0.37, "0 to 0.3 eV": 0.35, "0 to 1.5 eV": 0.2}, "shares_at_the_fermi_level_percent": {"Sb 5p": 54, "Pd 4d": 27, "Sb 5s": 4, "the rest": 15}, "states_at_the_fermi_level_per_eV_per_atom_of_its_element": {"Pd 4d": 0.26, "Sb 5s": 0.044, "Sb 5p": 0.64}}, "structure": {"cell": {"a": 4.494, "c": 43.865}, "sites": [["Mg", "3a", 0, 0, 0], ["Mg", "3a", 0, 0, 0.2437], ["Mg", "3a", 0, 0, 0.4956], ["Mg", "3a", 0, 0, 0.7467], ["Pd", "3a", 0, 0, 0.0602], ["Pd", "3a", 0, 0, 0.3102], ["Pd", "3a", 0, 0, 0.5593], ["Pd", "3a", 0, 0, 0.8084], ["Pd", "3a", 0, 0, 0.9344], ["Sb", "3a", 0, 0, 0.1221], ["Sb", "3a", 0, 0, 0.3726], ["Sb", "3a", 0, 0, 0.6232], ["Sb", "3a", 0, 0, 0.87]], "relaxed_in": "r²SCAN", "starting_structure": "a calculated one from the Open Quantum Materials Database"}, "ground_state": {"method": "r²SCAN", "program": "our DFT code", "energy_above_hull_meV_per_atom": 10, "magnetic_order": "none"}, "notes_on_the_results": {"notes": ["Within 1.5 eV of the Fermi level the density of states, per eV and atom and averaged over about 0.1 eV, is highest (0.54) at −1.00 eV. Within 1.5 eV of the Fermi level it is lowest (0.053) at the upper end of that range."]}, "run_times": {"this_property": ["Our DFT code, r²SCAN single point with density of states (13 atoms, 9×9×9 k-mesh, 17×17×17 k-mesh for the density of states): 2.5 min on 16 vCPUs (AMD EPYC)."]}}